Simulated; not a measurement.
{"formula": "Ba5In2Ga", "space_group": "Pbam", "property": "magnetic ground state among collinear orders", "method": {"name": "r²SCAN", "program": "dft", "known_error": "On metals with no moment on V to Ni or in an f shell in our tests, it told rightly whether a magnet has a net moment or is an antiferromagnet in 4 of 7, gave moments to 7 of 18 that have no magnetic order, and made weak magnets' moments several times too large. Its competing phases and elements may have used any of our builds. Put on one zero, their energies agreed within 0.13 meV per atom in nine of ten, but about one magnetic run in fifty ended in another state."}, "notes": ["The moments are spins alone, and a site's is that within a sphere whose radius is about 0.4 of its atom's shortest bond.", "A label such as Ba1 counts that element's sites, in the structure's order."], "caution": "Some of these results are doubtful; see the notes after them.", "structure": {"cell": {"a": 7.719, "b": 14.384, "c": 6.028}, "sites": [["Ba", "2a", 0, 0, 0], ["Ba", "4g", 0.1574, 0.2878, 0], ["Ba", "4h", 0.1529, 0.6043, 0.5], ["In", "4h", 0.1169, 0.8659, 0.5], ["Ga", "2c", 0, 0.5, 0]], "relaxed_in": "r²SCAN", "starting_structure": "a calculated one from the Alexandria database"}, "values": {"magnetic_order": "antiferromagnetic", "kind_of_order_is_decided_in_this_method": false, "net_moment_μB_per_formula_unit": 0.0, "site_moments_μB": {"Ba1": [0.04, -0.04], "Ba2": [0.05, -0.05, 0.02, -0.02], "In": [0.18, -0.18, 0.12, -0.12], "Ga": [0.23, -0.23]}, "list_of_orders": [{"order": "another order (0.1 μB on In)", "energy_meV_per_magnetic_atom": -0.9}, {"order": "parallel spins (no moment on In)", "energy_meV_per_magnetic_atom": 0}, {"order": "another order (no moment on In)", "energy_meV_per_magnetic_atom": 0.7}]}, "ground_state": {"method": "r²SCAN", "program": "dft", "energy_above_hull_meV_per_atom": 69}, "notes_on_the_results": {"notes": ["By their coarse meshes of k-points, the list's energies can be several meV off.", "The magnetic order is undecided, since the lowest states are too close to rank with confidence. One of them has a net moment of 0.7 μB per formula unit, and the values are for another. Spins are opposed in all of the In–In pairs at 4.26 Å and in half of the Ga–In pairs at 4.64 Å. DFT often gives a metal weak moments that the real one lacks, so this one's may not be real.", "This is the lowest state found from ten collinear starts. The list's distances and energies, per In or Ga atom, are from rougher runs with fewer k-points, on the structure relaxed from parallel spins. With the two compared states relaxed and with the full k-points, this state lies 2.3 meV per In or Ga atom below parallel spins. The order that is lowest in the list ends 2.3 meV per In or Ga atom above this one. The list leaves out further states, from +2.3 up.", "In its magnetic order, a distortion shifts atoms by up to 0.04 Å, which is averaged out in the structure that is given."]}}